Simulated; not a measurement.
{"formula": "Sc2Mg", "space_group": "Cmcm", "property": "a calculation that gave no result", "of": {"calculation": "magnetocrystalline anisotropy", "settings": {"functional": "r2SCAN", "self-consistent": false}}, "method": {"name": "magnetocrystalline anisotropy, for the crystal as relaxed in r²SCAN", "program": "dft"}, "caution": "The crystal's structure or ground state is in some doubt; see the notes after the results.", "structure": {"cell": {"a": 3.344, "b": 16.44, "c": 5.23}, "sites": [["Sc", "4c", 0, 0.1032, 0.25], ["Sc", "4c", 0, 0.7745, 0.25], ["Mg", "4c", 0, 0.4382, 0.25]], "relaxed_in": "r²SCAN", "starting_structure": "a calculated one from the Materials Project"}, "ground_state": {"method": "r²SCAN", "program": "dft", "energy_above_hull_meV_per_atom": 6, "magnetic_order": "ferromagnetic", "kind_of_order_is_decided_in_this_method": false}, "notes_on_the_results": {"notes": ["The anisotropy is not settled, since the spins' response to spin–orbit coupling could not be solved.", "The remaining notes are on the crystal's structure and ground state.", "Learned potentials relaxed some other structures of this formula and put them higher, and DFT didn't calculate them, so one may still be lower.", "The magnetic order is undecided, since the lowest states are too close to rank with confidence. DFT often gives a metal weak moments that the real one lacks, so this one's may not be real."]}, "run_times": {"this_calculation": ["r²SCAN single point with force-theorem magnetic anisotropy, stopped by an error (6 atoms, 288 k-points, spin-polarised): 23 s on 16 vCPUs (AMD EPYC)."]}}